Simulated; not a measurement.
{"formula": "PaPt2Zn", "space_group": "R-3m", "property": "plasma frequency and Fermi velocity", "method": {"name": "r²SCAN", "program": "The DFT code and BoltzTraP2 26.3.1", "known_error": "In our tests on 28 metals, its plasma frequencies missed the measured ones by 13% in the median and were mostly too high, most of all in the magnets Fe and FeSn, at 1.7 and 2.6 times the measured."}, "notes": ["BoltzTraP2 interpolated the bands from 280 irreducible k-points. The sums over the Fermi surface are at 300 K, without spin–orbit coupling. The plasma frequency is Drude's, unscreened. All electrons are taken to have one mean free path λ, which isn't calculated. Correlations that make electrons heavier are left out.", "In reality an actinide's 5f bands are much changed by spin–orbit coupling and by correlation, which are left out, so these figures are only a rough guide wherever those bands reach the Fermi level.", "The remaining notes are on the crystal's structure and ground state.", "Few compounds of Pa have been made, so a missing competing phase is likelier than usual.", "DFT can miss strong correlation in the 5f bands of protactinium, so the real states at the Fermi level may be quite different."], "values": {"plasma_frequency_eV": 4.19, "rms_fermi_velocity_1e5_m_per_s": 3.72, "resistivity_times_mean_free_path_1e-16_ohm_m2": 10.9, "lowest_plasma_frequency_eV": 3.35, "highest_plasma_frequency_eV": 4.55, "resistivity_times_mean_free_path_along_best_axis_1e-16_ohm_m2": 9.24, "resistivity_times_mean_free_path_along_worst_axis_1e-16_ohm_m2": 17.4}, "structure": {"cell": {"a": 4.328, "c": 13.856}, "sites": [["Pa", "3a", 0, 0, 0], ["Pt", "6c", 0, 0, 0.2238], ["Zn", "3b", 0, 0, 0.5]], "relaxed_in": "r²SCAN", "starting_structure": "a calculated one from the Open Quantum Materials Database"}, "ground_state": {"method": "r²SCAN", "program": "dft", "energy_above_hull_meV_per_atom": 0, "magnetic_order": "none"}, "notes_on_the_results": {"notes": ["The plasma frequency is 4.55 eV in the ab plane and 3.35 along c, with a root mean square of 4.19. On their own k-mesh, these sums have 0.91 states per eV and atom at the Fermi level.", "The resistivity times λ is 9.24 × 10⁻¹⁶ Ω m² in the ab plane and 17.4 along c, with a harmonic mean of 10.9."]}, "run_times": {"this_property": ["r²SCAN single point with band energies, 3 runs (4 atoms, 675 k-points): from 15 s (bands at 146 k-points) to 23 s (bands at 320 k-points) on 4 vCPUs (Intel Xeon), summing to 58 s.", "BoltzTraP2, band interpolation and Boltzmann transport, 2 runs (4 atoms, 3 bands): 6 s (280 irreducible k-points) and 8 s (146 irreducible k-points) on 4 vCPUs (Intel Xeon).", "Together these used 4.8 vCPU-minutes."]}}